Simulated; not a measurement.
{"film": "Mo", "face": "Mo(110)", "precursor": "MoBr4", "co_reactants": ["(CH3)2NNH2"], "about": "A calculated cycle of thermal atomic layer deposition (ALD), in growth on one face of the film itself, so it says nothing of nucleation on another material. Its values are calculated, and use a measurement only where they say so. The precursor and the process may never have been tried, and volatility wasn't calculated. * marks an adsorbed species, (g) a gas and (s) a solid. Formulas show which atoms are joined, and no multiple bonds.", "caveat": "In rev-vdW-DF2's tests of this slab with Cl, CO and an adatom, a finer k-mesh than the energies' moved an energy of adsorption by up to 0.03 eV (1.5%), a wider cell (where the site was the same) by 0.02 eV (0.8%), and more held layers by 0.02 eV (0.9%), where the percentages are of those energies' mean size.", "series": ["Thermal ALD on Mo(110) with (CH3)2NNH2, in which the metal's precursor changes", "Thermal ALD on Mo(110) from MoBr4, in which the co-reactant changes", "Thermal ALD from MoBr4 and (CH3)2NNH2, in which the film or its face changes"], "conditions": "MoBr4 at 10 Pa for 2 s, then (CH3)2NNH2 at 100 Pa for 10 s, each followed by 5 s in vacuum.", "method": {"slab": "The slab was cut from the crystal at rev-vdW-DF2's lattice (a = 3.149 Å), and is 6.7 Å thick, with its lowest 50% of atoms held.", "dft": "Plane-wave PAW DFT in our DFT code. Each adsorbed fragment and each step was calculated alone on a slab about 11 to 14 Å wide. Learned potentials proposed poses and paths, and rev-vdW-DF2 gave the structures and the adsorbates' harmonic vibrations. r²SCAN+rVV10, optB88-vdW and RPBE are single points on those. optB88-vdW is close kin to rev-vdW-DF2, so their agreement shows little. RPBE has no dispersion, and can leave a molecule unbound on those structures, which acts as a false barrier to its landing, so its kinetics means little for bulky precursors.", "network": "The steps were listed by rule: the loss of each ligand, the scissions of small fragments, chosen transfers of H and of ligands, and the ways to volatile products. A step outside that list may be faster. A metal complex or silane that any of our cycles doses is taken only in the pose in which it lands, even where a step makes it on the face. Some have a form that is lower by 0.2 to about 2 eV, so such a step can be far too slow. A larger ligand breaks down only by the one or two routes that a rough search with the learned potential PET-MAD found easiest, and takes H in one order. That choice matters: for one Ru precursor, adding other cycles' carbon fragments cut the growth 7 to 600 times, and the precursor's own deposition thousands of times.", "rates": "Harmonic transition-state theory, on the adsorbates' own modes less a saddle's lowest, with those under 50 cm⁻¹ raised to that, and ideal gases with their full entropy. There's no tunnelling, and equivalent paths count once. Diffusion and a molecule's landing in its adsorbed state are assumed to have no barrier. An atom joins or leaves a solid, with no barrier, as a bare adatom. On a flat face a lone one usually lies well above the solid, so the last ligand may leave more easily at a real step or island. A metal atom can also do so with one of the face's O, as at a kink, and in a further run with one halogen. Either can give etching, which may or may not be real. Where DFT's layers of a compound film's own elements, or of Al or Zn, gather into islands, atoms also pass straight between those and the solids, which can speed etching as well as growth, though a step's values are a lone adatom's. Other atoms first have to leave theirs.", "simulation": "Our own mean-field rate equations, with 15 sites a nm² and nothing fitted to measurements, ran from the clean face for up to 100 cycles. Residues can go on building up for thousands, so even a growth that isn't marked as still changing may later fall, or stop. By-products never return, one with a metal, Si or B but no C or H leaves no faster than its vapour pressure in that functional allows (where it isn't also a reactant, and the calculated solids and 100 Pa of O2 can make it up; RPBE's is often many powers of ten above the others', and can give false etching), and the face keeps its structure. In a cycle, residues stay on top and block the face, and a solid that their chemical potentials favour is only noted. The precursor was also run by itself, on the steps that all its cycles on this face share, and once more with its metal's carbides, nitrides, oxides and phosphides free to grow and one atomic layer of the film within reach. Any carbon of its own can also become graphite, with no barrier, in a third such run, and in no other. In those three its own O, and its N except on a nitride, are crowded as its other fragments are. No other solid has a surface of its own, so the model can miss the growth of an oxide that ends a real window. The cycles ended sooner only where they repeated exactly, or were very slow to integrate. Any others are marked as still changing if their deposit varied by over 5% plus 0.005 atoms a nm² in the last 30, unless they swing. A swing's mean can depend on the time steps. Bare foreign adatoms that are under 1e-20 a site name no solid, unless the face also holds islands of them, or bare carbon chains.", "crowding": "A fragment's binding weakens as in DFT's layers of it, or of one with the same two or more atoms other than H, and steeply beyond the densest, which a small cell can make too sharp for a large ligand. Any other, and NH3, is raised by the layer's spreading pressure times its van der Waals footprint, and if it's volatile by at most its binding. Any attraction in DFT's layers is left out, unless single atoms gather into islands. A gas with a calculated vapour pressure counts as volatile above 1e-4 Pa, a sharp switch that can itself start or stop the growth. Only this cycle's own layers lend their curves, so another cycle on this face may crowd the same fragment differently. A molecule that may lie on top of the layer takes almost no room, so one that evaporates slowly can pile up past a layer. A metal complex's saddle is raised as its reactants are, and any other by the mean of its two sides. There are no hydrogen bonds between unlike species, so NH3 and H2O are hindered too much. In 5678 of our rev-vdW-DF2 calculations of a fragment or a saddle in a layer of another, made after this rule was chosen, the mean rise was 0.52 eV, and 0.80 eV by this rule, whose mean error was 0.50 eV (77% of the rises' mean size). 40% of those layers were of O, CO, Cl or F, and 75% on pure metals. A full layer can jam, since a step's products need their whole size in it, which can give a false lack of growth. Growth can be very sensitive to those sizes: making one residue 7% smaller cut one cycle's a hundredfold, and giving fragments that differ only in H their own sizes, in place of one, moved some onsets by over 200 K, in several functionals alike. The model also assumes that H crowds only H, that bare metal atoms crowd only each other, that a co-reactant's own O, N, halogen, Si, B, Al or Zn species crowd only each other (but for O beside a halide or oxide precursor), and that all the rest crowd each other. In DFT's layers those groups do crowd each other. The assumption stands in for a real layer's defects and for reactions on top of it, so the groups' amounts can add up to more than a real face holds. One further run has a single group. Where a layer was calculated in two cells, and its lone fragment binds more strongly in the wider one than in the narrower, that gain is left out, as is any smaller repulsion."}, "checks_against_measurements": ["This model missed our pass mark against published processes (70% of each outcome right, and temperatures within 50 K, better than guessing their median and 75% in order). So did an earlier version, whose cases guided its changes. It ran at its own doses, on flat faces, and is fitted to no case, but wasn't built blind to any. Growth counted, self-limited or not, at any temperature that the paper tried, unless one foreign solid stayed favoured. The figures are rev-vdW-DF2's. Its new cases are too few for a pass. Of 6 processes that grew the metal, it grew it in 3, but all of those are just old cases with one more dose. In 6 that grew an oxide or a nitride, it grew no metal, but nothing else either. For 7 precursors, its temperatures of decomposition were a mean 219 K from the published ones (42% of the absolute temperature; +162 K with its sign), or 120 K (23%; +40 K) if their carbon can become graphite, against 85 K for guessing their median. Many of the published ones are only upper bounds, and one is disputed. On the old cases, which are no test of the changes, it grew the metal in 19 of the 24 that did (RPBE in 4, and rev-vdW-DF2 in 2 if every adsorbate crowds every other), and wrongly in 3 of the 11 that didn't. It was off by 78 K (16%; +58 K) in 18 lowest reported temperatures of growth, against 47 K for guessing, and by 267 K (50%; +255 K) in 8 of decomposition, or 126 K (24%; +37 K) with graphite, against 86 K. Temperatures outside 50 to 650 °C count as those ends, and without graphite 9 of the 15 precursors didn't decompose below 650 °C. Most of the processes that grew the metal burn the ligands of Ru, Rh or Ir, and none confirms the model's growth from a chloride, or of a silicide or an aluminide.", "Against the tabulated enthalpies of 26 whole reactions of 12 precursors (halides, carbonyls and RuO₄), for each molecule of precursor, the mean absolute error was 1.57 eV (47% of the mean size) in rev-vdW-DF2, 1.59 (47%) in r²SCAN+rVV10, 1.94 (57%) in optB88-vdW and 1.76 (52%) in RPBE. Every one was too far uphill in every method, so the methods' spread doesn't show this error. VASP repeated three of them in all but RPBE, and was a further 0.05 to 0.36 eV uphill (2% to 13% of the error). In rev-vdW-DF2, 93 differences between them of over 0.3 eV (5.1 on average) were 15% off, and 95% had the right sign. So rev-vdW-DF2 missed our pass mark (0.5 eV and 15%). For 3 that burn two precursors' ligands, the mean absolute error was 5.53 eV (8.9% of the mean size) in rev-vdW-DF2, 4.46 (7.1%) in r²SCAN+rVV10, 5.67 (9.1%) in optB88-vdW and 4.88 (7.8%) in RPBE. So rev-vdW-DF2 missed our pass mark (the same).", "Against 15 barriers of small molecules on Ru, Rh, Ir and NiAl, derived from measurements (three are those of functionals that match molecular beams, one of them RPBE), the mean absolute error was 0.41 eV (46% of the mean size) in rev-vdW-DF2, 0.50 (55%) in r²SCAN+rVV10, 0.35 (39%) in optB88-vdW and 0.16 (18%) in RPBE. On average rev-vdW-DF2 put the 7 from the gas 0.56 eV (77%) too low, the 5 splittings on the surface 0.29 eV (31%) too low and the 3 recombinations 0.28 eV (22%) too high. In rev-vdW-DF2, 29 differences between them of over 0.2 eV (0.87 on average) were 58% off, and 86% had the right sign. So rev-vdW-DF2 missed our pass mark (0.2 eV and 25%, with differences under 50% off and 85% right in sign). RPBE met it. Trends between faces are barely tested. No measured case had a halogen, a precursor or a large ligand, or was on Mo or a silicide.", "Against 9 binding energies of H, O and small molecules on Ru, Rh and Ir, derived from measurements, the mean absolute error was 0.33 eV (29% of the mean size) in rev-vdW-DF2, 0.49 (43%) in r²SCAN+rVV10, 0.33 (29%) in optB88-vdW and 0.29 (25%) in RPBE. In rev-vdW-DF2, all of them were too strong. RPBE's error is mostly that of NH₃ and two alkanes, which it binds too weakly or not at all. In rev-vdW-DF2, 7 differences between them of over 0.2 eV (0.61 on average) were 25% off, and 100% had the right sign. So rev-vdW-DF2 missed our pass mark (0.2 eV and 25%, with differences under 50% off and 85% right in sign). Trends between faces are barely tested. No measured case had a halogen, a precursor or a large ligand, or was on Mo or a compound."], "this_network": {"fragments": 54, "steps": {"with a saddle": 81, "with no saddle on their lowest proposed path": 2, "with an estimated top": 6, "dropped, since a fragment of theirs falls apart by itself": 2, "left out for want of a value": 1}, "layers": 12, "left_out": ["NH3* + Br* → NH2* + HBr*"]}, "how_steps_are_given": "Each functional's list is the reaction energy and the barrier (electronic, in eV), and log10 of the rate constant per second at 200, 300 and 400 °C. All are for the bare face, and count from reactants that lie apart, so crowding changes them. A rate is the constant times each reactant's coverage, and a landing's is for one site at its dose's pressure. The bonds and the prefactor are rev-vdW-DF2's, and the prefactor goes with the electronic barrier at 300 °C. The lists of fastest steps rank only scissions, chosen transfers and desorption, and not additions or most other reverse steps, which may be faster.", "cycle": {"simulation": "rev-vdW-DF2's at 400 °C", "outcome": "no growth of Mo, with solid C favoured", "route": "A closed route for one unit of film, which doesn't run at any useful rate. It's pieced together from the commonest steps in any of that simulation's cycles, with a preference for taking up a co-reactant and for ordinary by-products.", "net": {"reaction": "MoBr4(g) + 4/3 (CH3)2NNH2(g) → Mo(s) + 4/3 CH3NCH2(g) + 2/3 N2(g) + 4 HBr(g)", "electronic energy, and free energy at 200, 300 and 400 °C with each gas at 1 bar, in eV": {"rev-vdW-DF2": [1.56, -1.4, -1.9, -2.39], "r²SCAN+rVV10": [2.2, -0.76, -1.26, -1.75], "optB88-vdW": [1.76, -1.2, -1.7, -2.2], "RPBE": [1.32, -1.64, -2.13, -2.63]}, "agreement": "The functionals agree on the sign at 300 °C, where they differ by up to 0.87 eV, or 50% of its mean size.", "by_other_methods": {"about": "Enthalpy at 298 K, partly from measurement. The gases and the solid's free atoms are in each method, in Gaussians, with rev-vdW-DF2's vibrations. The atoms condense by their elements' measured enthalpies of sublimation (CRC Handbook, 2000), and a compound forms from its elements in rev-vdW-DF2. It has no spin–orbit coupling, whose lowering of a heavy atom would put deposition further downhill. No rate or simulation uses it. Against the tabulated enthalpies of 12 reductions of gaseous halides and oxides by H₂, the mean absolute error was 0.46 eV (20% of the mean size) in ωB97M-V, 0.55 (23%) in ωB97M(2) and 0.35 (15%) in CCSD(T). So ωB97M-V missed our pass mark (0.5 eV and 15%). On the 26 reactions by which the slabs' methods were checked, the mean absolute error was 0.72 eV (21% of the mean size) in ωB97M-V, 0.85 (25%) in ωB97M(2) and 0.32 (9.4%) in CCSD(T). On the 3 that burn ligands, the mean absolute error was 1.68 eV (2.7% of the mean size) in ωB97M-V, 1.68 (2.7%) in ωB97M(2) and 0.32 (2.1%) in CCSD(T) (on the 1 that gave a value). No scored case had Rh or Ir.", "enthalpy_at_25_°C_eV": {"CCSD(T)": -0.19, "ωB97M-V": -0.13, "ωB97M(2)": 0.24}}}, "doses": [{"dose": "MoBr4", "sum": "MoBr4(g) → Mo(s) + 4 Br*", "steps": [{"step": "MoBr4(g) → MoBr4*", "rev-vdW-DF2": [-6.38, 0.0, 3.6, 3.6, 3.5], "r²SCAN+rVV10": [-6.63, 0.0, 3.6, 3.6, 3.5], "optB88-vdW": [-6.23, 0.0, 3.6, 3.6, 3.5], "RPBE": [-4.08, 0.0, 3.6, 3.6, 3.5]}, {"step": "MoBr4* → MoBr2* + 2 Br*, with no saddle by assumption", "note": "Many starts of MoBr4* fell apart as they relaxed on the learned potential PET-MAD, so the simulation lets it split and rejoin with no saddle, beside any path that has one. DFT didn't test that.", "reaction_energy_eV": {"rev-vdW-DF2": -0.76, "r²SCAN+rVV10": -0.69, "optB88-vdW": -0.8, "RPBE": -1.07}}, {"step": "MoBr2* → MoBr* + Br*", "rev-vdW-DF2": [-0.09, 0.23, 10.0, 10.5, 10.8], "r²SCAN+rVV10": [-0.15, 0.16, 10.8, 11.1, 11.3], "optB88-vdW": [-0.06, 0.29, 9.4, 9.9, 10.3], "RPBE": [-0.02, 0.43, 7.9, 8.7, 9.3], "bonds_at_the_saddle": "Mo–Br 3.33 Å", "log10_prefactor": 12.5}, {"step": "MoBr* → Mo* + Br*", "note": "Its lowest proposed path had no saddle. Any further barrier is the height of a pose on that path over the lowest one.", "rev-vdW-DF2": [-0.31, 0.0, 13.0, 13.1, 13.1], "r²SCAN+rVV10": [-0.32, 0.0, 13.0, 13.1, 13.1], "optB88-vdW": [-0.29, 0.0, 13.0, 13.1, 13.1], "RPBE": [-0.22, 0.0, 12.9, 12.8, 12.7], "log10_prefactor": 13.1}, {"step": "Mo* → Mo(s)", "reaction_energy_eV": {"rev-vdW-DF2": -1.12, "r²SCAN+rVV10": -1.18, "optB88-vdW": -1.03, "RPBE": -0.99}}]}, {"dose": "(CH3)2NNH2", "sum": "4/3 (CH3)2NNH2(g) + 4 Br* → 4/3 CH3NCH2(g) + 2/3 N2(g) + 4 HBr(g)", "steps": [{"step": "(CH3)2NNH2(g) → (CH3)2NNH2*", "times": "4/3", "rev-vdW-DF2": [-1.78, 0.0, 5.0, 5.0, 4.9], "r²SCAN+rVV10": [-1.97, 0.0, 5.0, 5.0, 4.9], "optB88-vdW": [-1.8, 0.0, 5.0, 5.0, 4.9], "RPBE": [-0.61, 0.0, 5.0, 4.8, 4.2]}, {"step": "(CH3)2NNH2* → N(CH3)2* + NH2*", "times": "4/3", "rev-vdW-DF2": [-2.32, 0.34, 10.8, 11.3, 11.7], "r²SCAN+rVV10": [-2.42, 0.45, 9.6, 10.3, 10.8], "optB88-vdW": [-2.35, 0.29, 11.3, 11.7, 12.0], "RPBE": [-2.22, 0.32, 10.9, 11.4, 11.8], "bonds_at_the_saddle": "N–N 1.84 Å", "log10_prefactor": 14.3}, {"step": "N(CH3)2* → CH3NCH2* + H*", "times": "4/3", "rev-vdW-DF2": [-0.8, 0.67, 7.1, 8.1, 8.8], "r²SCAN+rVV10": [-0.91, 0.65, 7.3, 8.3, 8.9], "optB88-vdW": [-0.7, 0.78, 5.9, 7.1, 8.0], "RPBE": [-0.68, 0.76, 6.1, 7.3, 8.1], "bonds_at_the_saddle": "C–H 1.40 Å", "log10_prefactor": 14.0}, {"step": "CH3NCH2* → CH3NCH2(g)", "times": "4/3", "rev-vdW-DF2": [2.67, 2.67, -10.3, -5.4, -2.0], "r²SCAN+rVV10": [2.92, 2.92, -13.1, -7.7, -4.0], "optB88-vdW": [2.59, 2.59, -9.5, -4.8, -1.5], "RPBE": [1.6, 1.6, 1.0, 3.9, 5.9], "log10_prefactor": 18.0}, {"step": "NH2* → NH* + H*", "times": "4/3", "rev-vdW-DF2": [-0.92, 0.52, 9.3, 10.0, 10.5], "r²SCAN+rVV10": [-1.03, 0.5, 9.5, 10.1, 10.6], "optB88-vdW": [-0.89, 0.59, 8.5, 9.3, 9.9], "RPBE": [-0.81, 0.62, 8.2, 9.1, 9.7], "bonds_at_the_saddle": "N–H 1.27 Å", "log10_prefactor": 14.5}, {"step": "NH* → H* + N*", "times": "4/3", "rev-vdW-DF2": [-0.2, 1.16, 2.6, 4.5, 5.9], "r²SCAN+rVV10": [-0.25, 1.21, 2.1, 4.1, 5.5], "optB88-vdW": [-0.2, 1.22, 2.0, 4.0, 5.4], "RPBE": [-0.2, 1.19, 2.4, 4.3, 5.7], "bonds_at_the_saddle": "N–H 1.30 Å", "log10_prefactor": 14.8}, {"step": "Br* + H* → HBr*", "times": "4", "rev-vdW-DF2": [2.56, 2.64, -13.7, -8.8, -5.3], "r²SCAN+rVV10": [2.78, 2.86, -16.1, -10.8, -7.0], "optB88-vdW": [2.56, 2.62, -13.5, -8.6, -5.2], "RPBE": [2.48, 2.48, -12.5, -7.8, -4.5], "bonds_at_the_saddle": "Br–H 1.47 Å", "log10_prefactor": 14.4}, {"step": "HBr* → HBr(g)", "times": "4", "rev-vdW-DF2": [0.52, 0.52, 9.7, 10.5, 11.1], "r²SCAN+rVV10": [0.58, 0.58, 9.0, 9.9, 10.6], "optB88-vdW": [0.5, 0.5, 9.8, 10.6, 11.2], "RPBE": [-0.05, 0.0, 13.0, 13.1, 13.1], "log10_prefactor": 15.1}, {"step": "2 N* → N2*", "times": "2/3", "rev-vdW-DF2": [1.97, 2.59, -13.7, -8.9, -5.6], "r²SCAN+rVV10": [2.1, 2.78, -15.8, -10.7, -7.0], "optB88-vdW": [2.07, 2.63, -14.1, -9.3, -5.8], "RPBE": [2.01, 2.6, -13.8, -9.0, -5.6], "bonds_at_the_saddle": "N–N 1.82 Å", "log10_prefactor": 13.8}, {"step": "N2* → N2(g)", "times": "2/3", "rev-vdW-DF2": [1.61, 1.61, -0.6, 2.4, 4.4], "r²SCAN+rVV10": [1.8, 1.8, -2.6, 0.7, 3.0], "optB88-vdW": [1.5, 1.5, 0.6, 3.3, 5.2], "RPBE": [0.78, 0.78, 8.3, 9.7, 10.6], "log10_prefactor": 16.5}]}]}, "competing_reactions": {"fastest_steps_of_each_reactant_and_ligand": {"MoBr4*": [{"step": "MoBr4* → MoBr2* + 2 Br*, with no saddle by assumption", "values": "as above"}, {"step": "MoBr4* → MoBr* + 3 Br*", "note": "Its top isn't a converged saddle, but is held where a learned potential's was. In DFT further bonds parted beyond its top. No minimum was found for MoBr3*, whose pieces stand for it.", "rev-vdW-DF2": [-0.85, 0.0, 12.1, 12.1, 12.1], "r²SCAN+rVV10": [-0.84, 0.0, 12.2, 12.1, 12.1], "optB88-vdW": [-0.86, 0.0, 12.1, 12.1, 12.1], "RPBE": [-1.09, 0.0, 12.1, 12.1, 12.1], "log10_prefactor": 12.1}, {"step": "MoBr4* → MoBr4(g)", "rev-vdW-DF2": [6.38, 6.38, -49.0, -37.4, -29.2], "r²SCAN+rVV10": [6.63, 6.63, -51.6, -39.5, -31.0], "optB88-vdW": [6.23, 6.23, -47.4, -36.1, -28.1], "RPBE": [4.08, 4.08, -24.5, -17.1, -12.0], "log10_prefactor": 18.7}], "(CH3)2NNH2*": [{"step": "(CH3)2NNH2* → N(CH3)2* + NH2*", "values": "as above"}, {"step": "(CH3)2NNH2* → CH3N(CH2)NH2* + H*", "rev-vdW-DF2": [-0.79, 0.5, 8.8, 9.4, 9.9], "r²SCAN+rVV10": [-0.89, 0.52, 8.5, 9.3, 9.8], "optB88-vdW": [-0.68, 0.58, 7.9, 8.7, 9.3], "RPBE": [-0.56, 0.63, 7.3, 8.2, 8.9], "bonds_at_the_saddle": "C–H 1.43 Å", "log10_prefactor": 13.8}, {"step": "(CH3)2NNH2* → (CH3)2NNH2(g)", "rev-vdW-DF2": [1.78, 1.78, -0.2, 3.0, 5.1], "r²SCAN+rVV10": [1.97, 1.97, -2.2, 1.3, 3.7], "optB88-vdW": [1.8, 1.8, -0.4, 2.7, 4.9], "RPBE": [0.61, 0.61, 12.3, 13.1, 13.1], "log10_prefactor": 18.6}]}, "the_precursor_alone": {"about": "One dose and purge of the precursor on the clean face at 400 °C, in rev-vdW-DF2's simulation.", "gases_given_off_less_taken_up_per_nm2": {"MoBr4(g)": -1.8, "Br2(g)": 0.088}, "left_on_each_nm2": {"Br*": 7.2}, "one_of_its_routes": "MoBr4(g) → Mo(s) + 4 Br*", "steps": [{"step": "MoBr4(g) → MoBr4*", "values": "as above"}, {"step": "MoBr4* → MoBr2* + 2 Br*, with no saddle by assumption", "values": "as above"}, {"step": "MoBr2* → MoBr* + Br*", "values": "as above"}, {"step": "MoBr* → Mo* + Br*", "values": "as above"}, {"step": "Mo* → Mo(s)", "values": "as above"}]}, "by_thermodynamics": {"about": "Each reactant's most favourable overall reaction by itself or with the film, whatever its rate, among the calculated solids and this network's gases, by rev-vdW-DF2's free energy at 300 °C.", "MoBr4": {"reaction": "Mo(s) + MoBr4(g) → 2 MoBr2(s)", "electronic energy, and free energy at 200, 300 and 400 °C with each gas at 1 bar, in eV": {"rev-vdW-DF2": [-2.62, -1.41, -1.17, -0.94], "r²SCAN+rVV10": [-2.61, -1.39, -1.16, -0.92], "optB88-vdW": [-2.76, -1.55, -1.31, -1.08], "RPBE": [-1.09, 0.12, 0.36, 0.59]}, "agreement": "The functionals disagree on the sign at 300 °C, where they differ by up to 1.67 eV, or 167% of its mean size."}, "(CH3)2NNH2": {"reaction": "8 Mo(s) + (CH3)2NNH2(g) → 2 Mo2C(s) + 2 Mo2N(s) + 4 H2(g)", "electronic energy, and free energy at 200, 300 and 400 °C with each gas at 1 bar, in eV": {"rev-vdW-DF2": [-3.04, -5.58, -5.91, -6.26], "r²SCAN+rVV10": [-2.55, -5.09, -5.43, -5.77], "optB88-vdW": [-3.06, -5.6, -5.93, -6.28], "RPBE": [-1.41, -3.95, -4.28, -4.63]}, "agreement": "The functionals agree on the sign at 300 °C, where they differ by up to 1.65 eV, or 31% of its mean size."}}, "decomposition_in_the_gas": {"method": "Single points in Gaussian bases in our DFT code, on PBE0-D3(BJ) structures, for the single steps that a search with the learned potential OrbMol-v2 found likeliest. Saddles have transition-state theory's rates, and bonds that break without one a ceiling, from rejoining at every collision. The rates are for 10 Pa of the vapour in 100 Pa of N2, and are forward ones alone, so less is lost where the products rejoin. Surfaces, chains and routes of several steps aren't counted, and can be far faster. Against 5 measured rates of silanes' and aluminium alkyls' eliminations at high pressure, the rates were off by a mean factor of 18.1 in ωB97M-V, 19.8 in PBE0-D3(BJ) and 86.0 in r²SCAN-D4. As free-energy barriers, in ωB97M-V, 8 differences between them of over 0.2 eV (0.68 on average) were 29% off, and 100% had the right sign. So ωB97M-V missed our pass mark (tenfold, with differences under 50% off and 85% right in sign). No transition metal's rate was checked, nor the slowing at low pressure. These rates aren't in the simulation.", "MoBr4": {"fastest_at_400_°C": "MoBr4 → MoBr3 + Br", "log10 of a ceiling on the calculated channels' forward rate per second at 200, 300 and 400 °C": {"ωB97M-V": [-12.1, -7.7, -4.7], "PBE0-D3(BJ)": [-14.4, -9.6, -6.3], "r²SCAN-D4": [-16.7, -11.4, -7.8], "ωB97M(2)": [-14.8, -9.8, -6.5], "CCSD(T)": [-13.7, -9.0, -5.8]}}, "(CH3)2NNH2": {"fastest_at_400_°C": "(CH3)2NNH2 → N(CH3)2 + NH2", "log10 of a ceiling on the calculated channels' forward rate per second at 200, 300 and 400 °C": {"ωB97M-V": [-9.6, -4.9, -1.7], "PBE0-D3(BJ)": [-8.5, -4.0, -1.1], "r²SCAN-D4": [-6.3, -2.5, 0.1], "ωB97M(2)": [-10.2, -5.3, -2.0], "CCSD(T)": [-9.4, -4.7, -1.6]}}}}, "simulated_growth": {"about": "Simulated every 25 °C. Growth is the metal's atoms a nm² in the last cycle, and counts from 0.15. It's unlimited, as in chemical vapour deposition, if it's over 30 or if a dose of the precursor by itself still deposits over a quarter as much after 200 to 1,900 s of it, on the shared steps, which lack any traps or routes that this cycle's add. That deposit may then still be changing, by tenfold or more. What one reactant deposits otherwise is named at about that share, and etching is a net loss of the metal. Such rates assume an endless supply of gas. Self-limited growth needn't be saturated, since the cycle may clear the residues that stop a reactant by itself. A window is where growth is self-limited, the metal's share of the deposit is within 9 at.% of the film's, the precursor doesn't go on depositing with its residues, and no foreign solid is named. One is named only if it's favoured at the end of every dose (in unlimited growth, of the precursor's), among the elements and the incomplete set of compounds, nearly all binary, that were calculated. The face also has to hold over one atom a nm² of each of its foreign elements, even if only in whole ligands, so a solid may be favoured within a window too. Of several, the one that gains most for each of its atoms is named, though another may be more stable. All four functionals put every checked deposition from a halide, a carbonyl or RuO4 too far uphill, by about half of its enthalpy's mean size, so a lack of growth, or etching, may be false even where they agree.", "doubt": "Up to 400 °C the film is etched as MoBr3 in only some functionals (375 to 400 °C in RPBE), so that may be their error. At 375 °C that gas's vapour pressure is about 1e-4 Pa in rev-vdW-DF2, 1e-6 Pa in r²SCAN+rVV10, 1e-5 Pa in optB88-vdW and 1e7 Pa in RPBE.", "rev-vdW-DF2": {"outcomes": {"50 to 125 °C": "no growth of Mo, with solid MoBr2 favoured", "150 to 275 °C": "no growth of Mo", "300 to 450 °C": "no growth of Mo, with solid C favoured", "475 °C": "unlimited growth, with solid C favoured", "500 to 650 °C": "no growth of Mo, with solid C favoured"}, "°C": [100, 150, 200, 250, 300, 350, 400], "Mo in a cycle": [0, 0, 0, 0, 0, 0.012, 0.038], "Mo from the precursor alone": [0, 0, 0, 0, 0, 0.02, 0.054], "still_changing_in_the_last_cycle": "450 to 500 °C", "at_400_°C_where_the_cycles_give_no_growth": {"left_on_each_nm2": {"N*": 7.7, "Br*": 5.2, "C2*": 1.8, "C*": 0.44}, "most_limiting_step": "2 Br* → Br2(g), in the dose and purge of MoBr4. Its barrier on the bare face is 5.62 eV. Made ten times faster both ways, it raises the growth a few cycles later from 0.037 to 0.15, the most of 15 tried that pile up no residue. Over the last 20 of 200 more cycles the mean growth is 0.13 with that haste, and 0.033 without."}}, "r²SCAN+rVV10": {"outcomes": {"50 to 150 °C": "no growth of Mo, with solid MoBr2 favoured", "175 to 275 °C": "no growth of Mo", "300 to 350 °C": "no growth of Mo, with solid MoBr2 favoured", "375 to 650 °C": "no growth of Mo, with solid C favoured"}, "°C": [100, 150, 200, 250, 300, 350, 400], "Mo in a cycle": [0, 0, 0, 0, 0, 0, 0], "Mo from the precursor alone": [0, 0, 0, 0, 0, 0, 0], "still_changing_in_the_last_cycle": "525 °C", "at_400_°C_where_the_cycles_give_no_growth": {"left_on_each_nm2": {"Br*": 6.4, "N*": 3.7, "C2*": 1.0, "C*": 0.15}, "most_limiting_step": "Br* → Br(g), in the dose and purge of (CH3)2NNH2. Its barrier on the bare face is 4.24 eV. Made ten times faster both ways, it raises the growth a few cycles later from 1.6e-05 to 0.00021, the most of 27 tried that pile up no residue. Over the last 20 of 200 more cycles the mean growth is 0.001 with that haste, and 9.7e-05 without."}}, "optB88-vdW": {"outcomes": {"50 to 250 °C": "no growth of Mo, with solid MoBr2 favoured", "275 to 650 °C": "no growth of Mo, with solid C favoured"}, "°C": [100, 150, 200, 250, 300, 350, 400], "Mo in a cycle": [0, 0, 0, 0, 0, 0.007, 0.016], "Mo from the precursor alone": [0, 0, 0, 0, 0, 0.0088, 0.022], "still_changing_in_the_last_cycle": "450 to 500 °C", "at_400_°C_where_the_cycles_give_no_growth": {"left_on_each_nm2": {"N*": 8.0, "Br*": 5.5, "C2*": 1.4, "C*": 0.47}, "most_limiting_step": "2 Br* → Br2(g), in the dose and purge of MoBr4. Its barrier on the bare face is 5.60 eV. Made ten times faster both ways, it raises the growth a few cycles later from 0.016 to 0.075, the most of 20 tried that pile up no residue. Over the last 20 of 200 more cycles the mean growth is 0.062 with that haste, and 0.013 without."}}, "RPBE": {"outcomes": {"50 to 350 °C": "no growth of Mo", "375 to 425 °C": "etching", "450 to 575 °C": "etching, with solid Mo2C favoured", "600 to 650 °C": "self-limited growth, with solid C favoured"}, "°C": [100, 150, 200, 250, 300, 350, 400], "Mo in a cycle": [0, 0, 0, 0, 0, -0.096, -1.0], "Mo from the precursor alone": [0, 0, 0, 0, 0, -0.1, -1.0], "still_changing_in_the_last_cycle": "575 to 625 °C", "at_350_°C_where_the_cycles_give_no_growth": {"left_on_each_nm2": {"Br*": 7.0, "N*": 3.6, "C*": 0.11, "C2*": 0.09}}}, "rev-vdW-DF2, if every adsorbate crowds every other": {"50 to 125 °C": "no growth of Mo, with solid MoBr2 favoured", "150 to 425 °C": "no growth of Mo", "450 to 500 °C": "unlimited growth", "525 to 650 °C": "unlimited growth, with solid C favoured"}, "rev-vdW-DF2, if a metal atom can join or leave the film with one halogen, as at a kink": {"50 to 125 °C": "no growth of Mo, with solid MoBr2 favoured", "150 to 275 °C": "no growth of Mo", "300 to 450 °C": "no growth of Mo, with solid C favoured", "475 °C": "unlimited growth, with solid C favoured", "500 to 650 °C": "no growth of Mo, with solid C favoured"}}, "one_simulated_cycle": {"about": "Cycle 100 of rev-vdW-DF2's simulation at 400 °C, on each nm². Only the largest amounts are given.", "doses": [{"dose": "MoBr4", "gases_given_off_less_taken_up": {"Br2(g)": 0.076, "MoBr4(g)": -0.039}, "left_after_its_purge": {"N*": 7.7, "Br*": 5.2, "C2*": 1.8, "C*": 0.44}}, {"dose": "(CH3)2NNH2", "gases_given_off_less_taken_up": {"H2(g)": 0.015}, "left_after_its_purge": {"N*": 7.7, "Br*": 5.2, "C2*": 1.8, "C*": 0.44}}], "atoms_still_piling_up_in_each_cycle": {"C": 0.0068}}, "simulated_window_up_to_400_°C": {"rev-vdW-DF2": "none", "r²SCAN+rVV10": "none", "optB88-vdW": "none", "RPBE": "none", "agreement": "No functional has one.", "rev-vdW-DF2, if every adsorbate crowds every other": "none", "rev-vdW-DF2, if the steps whose tops weren't found have no barrier": "none", "rev-vdW-DF2, if a metal atom can join or leave the film with one halogen, as at a kink": "none"}}